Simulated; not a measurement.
{"formula": "BeSiN2", "space_group": "Pna2_1", "property": "the elastic constants, and the bulk, shear and Young's moduli", "method": {"name": "small strains, starting from the crystal as relaxed in optB86b-vdW", "program": "VASP 6.6.1", "run_in": "optB86b-vdW", "as_run": ["VASP strained the relaxed crystal, in optB86b-vdW."], "in_general": "The cell is strained slightly along each independent direction, its atoms are relaxed, and the elastic constants are read from the stresses, in the ground state's own method and magnetic order. The moduli are Hill's means for a dense polycrystal at 0 K. They say how a perfect crystal gives at first, and nothing of when it yields or breaks. Our DFT code, VASP or ABINIT gives the forces and stresses, and our own scripts fit the constants to them. Outside our DFT code they also relax the atoms, and they correct VASP's stress for its cutoff."}, "notes": ["VASP strained the relaxed crystal, in optB86b-vdW."], "values": {"bulk_modulus_in_GPa": 225, "shear_modulus_in_GPa": 176, "Young's_modulus_in_GPa": 418}, "structure": {"cell": {"a": 4.989, "b": 5.76, "c": 4.692}, "sites": [["Be", "4a", 0.0831, 0.1253, 0], ["Si", "4a", 0.0855, 0.6251, -0.0005], ["N", "4a", 0.0837, 0.1271, 0.3781], ["N", "4a", 0.0798, 0.623, 0.3748]], "relaxed_in": "optB86b-vdW", "starting_structure": "a measured one from the Crystallography Open Database"}, "notes_on_the_results": {"notes": ["Elastic constants in GPa (atoms relaxed under strains of about 1%, x along a and y in the plane of a and b): C₁₁ = 498, C₁₂ = 121, C₁₃ = 76.8, C₂₂ = 464, C₂₃ = 75.2, C₃₃ = 515, C₄₄ = 155, C₅₅ = 148, C₆₆ = 182.", "A polycrystal, by Hill's mean: bulk modulus 225 GPa, shear modulus 176 GPa, Young's modulus 418 GPa, Poisson's ratio 0.19."]}, "run_times": {"this_calculation": ["The learned potential PET-OMat, finite-difference Hessian to precondition DFT's relaxation, 6 runs (16 atoms): 13 to 17 s each on 4 vCPUs (AMD EPYC), summing to 86 s.", "VASP, optB86b-vdW relaxation in a fixed cell for the elastic constants, 6 runs (16 atoms, 150 k-points, 3 steps): 79 s to 2.6 min each on 32 vCPUs (AMD EPYC), summing to 12 min.", "Together these used 6.7 vCPU-hours."]}}